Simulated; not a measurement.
{"formula": "Co3IrTe8", "space_group": "C2/m", "property": "plasma frequency and Fermi velocity", "method": {"name": "r²SCAN+rVV10", "program": "The DFT code and BoltzTraP2 26.3.1", "known_error": "In our tests on 28 metals, its plasma frequencies missed the measured ones by 13% in the median and were mostly too high, most of all in the magnets Fe and FeSn, at 1.7 and 2.6 times the measured."}, "notes": ["BoltzTraP2 interpolated the bands from 1539 irreducible k-points. The sums over the Fermi surface are at 300 K, without spin–orbit coupling. The plasma frequency is Drude's, unscreened. All electrons are taken to have one mean free path λ, which isn't calculated. Correlations that make electrons heavier are left out."], "structure": {"cell": {"a": 11.052, "b": 7.592, "c": 8.595, "beta": 130.01}, "sites": [["Co", "2a", 0, 0, 0], ["Co", "4f", 0.25, 0.25, 0.5], ["Ir", "2b", 0, 0.5, 0], ["Te", "4i", 0.0486, 0, 0.3326], ["Te", "4i", 0.4491, 0, 0.6564], ["Te", "8j", 0.2083, 0.242, 0.172]], "relaxed_in": "r²SCAN+rVV10", "starting_structure": "a calculated one from the Alexandria database"}, "values": {"plasma_frequency_eV": 3.91, "rms_fermi_velocity_1e5_m_per_s": 5.61, "resistivity_times_mean_free_path_1e-16_ohm_m2": 19.4, "lowest_plasma_frequency_eV": 2.93, "highest_plasma_frequency_eV": 4.46, "resistivity_times_mean_free_path_along_best_axis_1e-16_ohm_m2": 15.1, "resistivity_times_mean_free_path_along_worst_axis_1e-16_ohm_m2": 31.6}, "ground_state": {"method": "r²SCAN+rVV10", "program": "dft", "energy_above_hull_meV_per_atom": 34, "magnetic_order": "none"}, "notes_on_the_results": {"notes": ["The plasma frequency is 4.46 eV at 10° from the normal to the ab plane, 4.16 along b and 2.93 at 10° from a, with a root mean square of 3.91. On their own k-mesh, these sums have 0.43 states per eV and atom at the Fermi level.", "The resistivity times λ is 15.1 × 10⁻¹⁶ Ω m² at 10° from the normal to the ab plane, 17.6 along b and 31.6 at 10° from a, with a harmonic mean of 19.4."]}, "run_times": {"this_property": ["r²SCAN+rVV10 single point with band energies, 8 runs (12 atoms, 180 k-points): from 14 s (bands at 76 k-points) to 44 s (bands at 770 k-points) on 16 vCPUs (AMD EPYC), summing to 4.5 min.", "BoltzTraP2, band interpolation and Boltzmann transport, 4 runs (12 atoms, 7 bands): from 6 s (76 irreducible k-points) to 12 s (1,539 irreducible k-points) on 4 vCPUs (Intel Xeon), summing to 31 s.", "Together these used 75 vCPU-minutes."]}}